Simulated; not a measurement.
{"formula": "CsOH", "space_group": "Cmc2_1", "property": "a structure, formation energy and energy above competing phases from up to four learned potentials", "method": {"name": "a look by learned potentials, starting from the crystal as relaxed in r²SCAN", "program": "UPET 0.3.1; MACE 0.3.16; ASE 3.30", "run_in": "the learned potential PET-MAD", "as_run": ["Learned potentials relaxed the crystal again, with its symmetry kept, so the structure and all values here come from their relaxations and not from DFT's. They give no moments and no gap. This is PET-MAD's structure."], "in_general": "Up to four learned potentials, and not DFT, relax the crystal, its elements and its likeliest competing phases: PET-MAD 1.6 and PET-OMATPES, which learned r²SCAN, and PET-OMat and MACE-MPA-0, which learned PBE. The first that suits it gives the values. None has dispersion or tells magnetic orders apart. For nine in ten dense, nonmagnetic crystals, volume was within 1% of r²SCAN's, and energy above competing phases within 25 meV per atom. ASE relaxes each structure, and our own scripts compare their energies. A gas is taken as a solid, with a fixed correction to r²SCAN's gas in the potentials that learned that functional.", "caveats": ["At room temperature it is in Cmcm, with each H in one of two places at random. This is an ordered model of it."]}, "notes": ["potential | learned from | space group | volume (Å³ per atom) | formation energy (eV per atom) | height above the lowest mixture (meV per atom) | height above the formula's lowest other listed structure (meV per atom)", "Fixed settings of the potentials' relaxations of a crystal and its competing phases, unless a run says otherwise: BFGS moves the atoms and the cell together, in steps of up to 0.15 Å, until the forces are under 0.003 eV/Å or ten energies in a row lie within 0.04 meV per atom. It stops after 300 steps, or fewer in a cell of over 20 atoms, and has then settled only if its energy moved by under 2 meV per atom in the last fifth of those steps."], "values": {"volume_in_a_learned_potential_at_its_own_relaxed_structure_in_Å³_per_atom": 18.33, "formation_energy_in_a_learned_potential_at_its_own_relaxed_structures_in_eV_per_atom": -1.404, "energy_above_competing_phases_in_a_learned_potential_at_its_own_relaxed_structures_in_meV_per_atom": -169}, "structure": {"cell": {"a": 4.334, "b": 11.424, "c": 4.495}, "sites": [["Cs", "4a", 0, 0.1384, 0], ["O", "4a", 0, 0.4058, 0.0311], ["H", "4a", 0, 0.4651, 0.8765]], "relaxed_in": "r²SCAN", "starting_structure": "a calculated one from the Materials Project"}, "notes_on_the_results": {"notes": ["Learned potentials relaxed the crystal again, with its symmetry kept, so the structure and all values here come from their relaxations and not from DFT's. They give no moments and no gap. This is PET-MAD's structure.", "Relaxed CsOH: space group Cmc2_1, 6 atoms in the primitive cell, 18.33 Å³ per atom, 4.53 g/cm³", "{\"group\": \"Cmc2_1\", \"cell\": {\"a\": 4.329, \"b\": 11.342, \"c\": 4.479}, \"sites\": [[\"Cs\", \"4a\", 0, 0.1394, 0], [\"O\", \"4a\", 0, 0.4067, 0.0244], [\"H\", \"4a\", 0, 0.4675, 0.8717]]}", "Neighbours: Cs has 7 O at 3.03 to 3.42 Å. O has 1 H at 0.97 Å and 7 Cs at 3.03 to 3.42 Å. H has 1 O at 0.97 Å, and faces 1 O at 2.11 Å (O–H···O 177°). The shortest Cs–Cs distance is 3.88 Å.", "PET-MAD | r²SCAN | Cmc2_1 | 18.33 | −1.404 | −169 | 0", "PET-OMATPES | r²SCAN | Cmc2_1 | 18.48 | −1.400 | −157 | 0", "PET-OMat | PBE | Cmc2_1 | 19.82 | −1.277 | −131 | 0", "MACE-MPA-0 | PBE | Cmc2_1 | 20.35 | −1.244 | −134 | 0", "Each potential's energies are on its own scale. It relaxed the elements too, and the listed phases that were likeliest to compete: 6 compounds of other formulas and one other structure of this formula. In PET-MAD the energy above these competing phases is −169 meV per atom, which is the height above the mixture. The crystal lies within 5 meV per atom of the lowest other listed structure in that potential, which counts as a tie.", "The lowest mixture isn't listed, since one of its compounds is held out so that predictions can be checked on it. In PET-MAD, PET-OMATPES and PET-OMat, the formula's lowest other listed structure is CsOH (structure by analogy, space group P2_1/c). In MACE-MPA-0, it is CsOH (structure by analogy, space group Cmcm, relaxed from P2_1/c).", "Relaxing the crystal took 17 steps in PET-MAD, 13 steps in PET-OMATPES (from PET-MAD's result), 31 steps in PET-OMat and 39 steps in MACE-MPA-0."]}, "run_times": {"this_calculation": ["The learned potentials MACE-MPA-0, PET-MAD, PET-OMat and PET-OMATPES, relaxation in each, 14 runs: from 17 s (4 atoms) to 58 s (24 atoms) on 4 vCPUs, summing to 8.3 min."]}}